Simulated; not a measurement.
{"formula": "Sr3Pd2Bi4", "space_group": "C2/m", "property": "orbital make-up of the electronic states", "method": {"name": "r²SCAN+rVV10, with Löwdin's projections of the states", "program": "our DFT code", "known_error": "In our tests on 61 crystals, our DFT code and VASP agreed within 0.05 eV on a centre and 1 point on a share nine times in ten, but another choice of orbitals often changes a share by 10 to 60% of itself, and typically moves a centre by 0.1 eV, or by 0.3 for an early metal's d and 0.7 for a metal's p."}, "notes": ["Our DFT code projects the states on free atoms' orbitals, made orthogonal by Löwdin's method, and our own script averages over energy, so counts and shares are approximate.", "A shell's centre is the mean energy of the middle 80% of its filled states, over all its element's atoms, and its marks are the means around their 10% and 90% points. Its count includes its share of the bonds, so a formally empty shell has one too.", "Energies are from the Fermi level, and states are counted down to −12 eV, or −17 for Bi 6s and Bi 6p. A shell may have gaps between its marks, so its centre is a mean and needn't be a level. Weight in a distant band can pull a mark far out, and the centre too.", "Densities of states are of both spins, and are converged to about 5%, except beside narrow peaks and in dips. Those at the Fermi level are averaged over about 0.1 eV, so beside a steep edge they take in its tail.", "The rest of the states lies in shells that aren't named, such as most elements' outer s, or in no orbital, as between the atoms. Most metals' empty p shells aren't projected on, so their neighbours' counts and shares take in part of that weight.", "The empty d shell of Sr is projected on for the shares, and not for the counts.", "The d shell of Sr is wide enough to take in part of the neighbours' states, so its weight at the Fermi level can be too high.", "These states are calculated without spin–orbit coupling, which would split Bi 6p."], "values": {"filled_shells": {"Pd 4d": {"electrons_per_atom": 9.5, "centre_eV": -2.87, "lower_mark_eV": -4.0, "upper_mark_eV": -1.6}, "Bi 6s": {"electrons_per_atom": 1.8, "centre_eV": -11.06, "lower_mark_eV": -12.3, "upper_mark_eV": -7.4}, "Bi 6p": {"electrons_per_atom": 3.9, "centre_eV": -2.56, "lower_mark_eV": -4.5, "upper_mark_eV": -0.7}}, "states_at_the_fermi_level_per_eV_per_atom": 0.21, "mean_states_per_eV_per_atom_in_ranges_from_the_fermi_level": {"−1.5 to 0 eV": 0.56, "−0.3 to 0 eV": 0.17, "0 to 0.3 eV": 0.31, "0 to 1.5 eV": 0.37}, "shares_at_the_fermi_level_percent": {"Bi 6p": 57, "Sr 4d": 19, "Pd 4d": 14, "Bi 6s": 3, "the rest": 7}, "states_at_the_fermi_level_per_eV_per_atom_of_its_element": {"Sr 4d": 0.12, "Pd 4d": 0.13, "Bi 6s": 0.013, "Bi 6p": 0.27}}, "structure": {"cell": {"a": 12.648, "b": 4.913, "c": 9.06, "beta": 100.85}, "sites": [["Sr", "2a", 0, 0, 0], ["Sr", "4i", 0.3502, 0, 0.3436], ["Pd", "4i", 0.4184, 0, 0.7286], ["Bi", "4i", 0.082, 0, 0.3888], ["Bi", "4i", 0.2739, 0, 0.909]], "relaxed_in": "r²SCAN+rVV10", "starting_structure": "a calculated one from the Alexandria database"}, "ground_state": {"method": "r²SCAN+rVV10", "program": "our DFT code", "energy_above_hull_meV_per_atom": 62, "magnetic_order": "none"}, "notes_on_the_results": {"notes": ["Within 1.5 eV of the Fermi level the density of states, per eV and atom and averaged over about 0.1 eV, is highest (0.84) at −1.15 eV. Within 1.5 eV of the Fermi level it is lowest (0.15) at −0.10 eV."]}, "run_times": {"this_property": ["Our DFT code, r²SCAN+rVV10 single point with density of states, 2 runs (9 atoms, 256 k-points, 1,800-point k-mesh for the density of states): 49 to 56 s each on 16 vCPUs (AMD EPYC).", "Of these, the runs added for the analysis of the shells (methods run: r²SCAN+rVV10) used 15 vCPU-minutes.", "Of these, the runs added for the analysis of the Fermi level (methods run: r²SCAN+rVV10) used 13 vCPU-minutes.", "A calculation may also rest on runs that weren't added for it."]}}